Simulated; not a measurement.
{"formula": "CaZn3Si", "space_group": "Imma", "property": "electric field gradients and quadrupole couplings", "method": {"name": "r²SCAN", "program": "dft", "known_error": "In our tests on 74 crystals, 83 quadrupole couplings of various elements lay typically 10% from the measured ones, and within 25% four times in five, though small ones can be far off."}, "notes": ["The gradients are for atoms at rest. Vzz is the tensor's principal value of largest size. A coupling is the size of eQVzz/h, for the isotope's tabulated quadrupole moment Q (Stone, IAEA, INDC(NDS)-0833, 2021). A site's number counts its element's sites in the structure's order."], "caution": "Some of these results are doubtful; see the notes after them.", "structure": {"cell": {"a": 4.033, "b": 4.1, "c": 21.976}, "sites": [["Ca", "4e", 0, 0.25, 0.0897], ["Zn", "4e", 0, 0.25, 0.2901], ["Zn", "4e", 0, 0.25, 0.5291], ["Zn", "4e", 0, 0.25, 0.7948], ["Si", "4e", 0, 0.25, 0.6401]], "relaxed_in": "r²SCAN", "starting_structure": "a calculated one from the Alexandria database"}, "values": {"sites": {"Ca": {"Vzz_1e21_V_per_m2": 0.73, "asymmetry": 0.15, "isotope": "43Ca", "quadrupole_coupling_size_MHz": 0.717, "highest_NQR_line_MHz": 0.153}, "Zn1": {"Vzz_1e21_V_per_m2": 2.75, "asymmetry": 0.93, "Vzz_axis": "along a", "isotope": "67Zn", "quadrupole_coupling_size_MHz": 8.12, "highest_NQR_line_MHz": 2.17}, "Zn2": {"Vzz_1e21_V_per_m2": 6.97, "asymmetry": 0.33, "Vzz_axis": "along a", "isotope": "67Zn", "quadrupole_coupling_size_MHz": 20.6, "highest_NQR_line_MHz": 6.04}, "Zn3": {"Vzz_1e21_V_per_m2": -3.03, "asymmetry": 0.96, "Vzz_axis": "along a", "isotope": "67Zn", "quadrupole_coupling_size_MHz": 8.93, "highest_NQR_line_MHz": 2.38}, "Si": {"Vzz_1e21_V_per_m2": -1.17, "asymmetry": 0.99}}}, "ground_state": {"method": "r²SCAN", "program": "dft", "energy_above_hull_meV_per_atom": 100, "magnetic_order": "none"}, "notes_on_the_results": {"notes": ["At Zn1, a coarser mesh of k-points changes the gradient by 6%.", "At Ca and Si, a coarser mesh of k-points may change the gradient by up to a quarter, or by 0.04 × 10²¹ V/m² where it is small.", "Where the asymmetry is near 1, Vzz's sign and axis say little."]}, "run_times": {"this_property": ["r²SCAN single point with electric field gradients, 2 runs (10 atoms): 13 s (1,024 k-points) and 27 s (2,240 k-points) on 16 vCPUs (AMD EPYC)."]}}